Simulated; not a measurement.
{"title": "A matched pair for the selective deposition of Mo: MoO₂Cl₂, with aniline as the inhibitor, on Mo(110) and on H-terminated SiC", "precursor": "MoO₂Cl₂ [dichlorodioxomolybdenum]", "inhibitor": "aniline", "co-reactant": "H₂ [hydrogen]", "series": ["Selective deposition: MoO₂Cl₂ [dichlorodioxomolybdenum], after aniline, on two surfaces. The first is bare Mo(110), and the second is each member in turn"], "method": "Plane-wave PAW DFT, on periodic slabs. Learned potentials quenched any glass and proposed the poses and paths, and r²SCAN+rVV10 refined the lowest, so it gives the structures, bond lengths and charges. The other functionals' energies are single points on those structures, with hybrids only where the slab has a gap. A lower pose or path may exist, and only a few sorts of first reaction were searched. On a layer those were up to three sorts at what is left of the surface, and one attack on the inhibitor.", "known_errors": "Such calculations failed our test of whether they predict a measured selectivity. A kinetic rule, which we fixed beforehand, turned their energies into a call of growth on one surface, on the other, or with no selectivity. It was right for 22 of 50 published cases (44%), where always saying “no selectivity” is right for 25. Of the 25 selective cases it got 6 and had 3 backwards, and it called 9 of the other 25 selective. Where all the functionals agreed it was right for 19 of 38. On 24 further cases it got 11, as does that same guess. This tests the slabs, the energies and that rule together, and says nothing of any one energy's accuracy. The simpler comparisons of rates that are given here weren't tested themselves, and neither they nor the methods' agreement should be read as a forecast of whether or where a film grows. Each surface is one small, ideal patch, which is taken to stay as it is. A rate is that of the most reactive site that was found, however scarce, so a face with few such sites can seem as reactive as one with many. Steps, grain boundaries, dirt, later reactions, the precursor's decomposition in the gas and the growth of nuclei are left out, so a ratio of first steps' rates isn't a film's selectivity. This method's transition states missed our check against measurements: r²SCAN+rVV10 put 18 of 19, mostly of small molecules on silicon and metals, lower against the gas than experiments do, and was off by 0.38 eV on average (76% of their mean size, or 3.7 decades in a rate at 250 °C), and rev-vdW-DF2 by 0.30 eV (59%). A second check judged r²SCAN+rVV10's mean errors by pass marks that we fixed beforehand. Its measurements are mostly of small molecules, and its desorptions mostly of weakly bound ones, near 200 K. The 55 free-energy barriers to desorption from metals were 22% off, mostly too high, which passes, but is no better than guessing one value for all (rev-vdW-DF2 was 30% off, mostly too low, and misses). Without Au and Ag r²SCAN+rVV10's error is 32%, which would miss. The 31 on bare oxides and graphite were 18% off, which passes (rev-vdW-DF2 was 29% off, and misses). The 20 prefactors of desorption were 1.5 decades off, mostly too high, which only just passes, but is no better than guessing one value for all. The 16 free-energy barriers to a first reaction on metals were 26% off, mostly too low, which misses (rev-vdW-DF2 was 26% off, mostly too low, and misses). The 14 free-energy barriers to a layer's decomposition on metals were 51% off, mostly too high, which misses, and is no better than guessing one value for all (rev-vdW-DF2 was 50% off, and misses). The worst was four times too high, in a perfect layer that left its fragments no free site, and 3 more layers gave no value. The 10 chances that a precursor reacts at a collision were 4.2 decades off, too high in 8, which misses, and is no better than guessing one value for all (rev-vdW-DF2 was 4.0 decades off, too high in 8, and misses). About half of those references are our estimates from the dose that saturates a face, whereas the calculation is for its best site. The 12 chances that H₂ or CH₄ reacts at a collision with a metal were 1.6 decades off, too high in 12, which passes (rev-vdW-DF2 was 1.0 decades off, too high in 10, and passes). The 43 full layers' densities were 27% off, which misses. On metals the outcome was right for 42 of 43 molecules that react on heating, and 18 of 27 that leave whole, which misses. Another 5 of its slowest cases hadn't ended. No rate was checked for a precursor of Mo, Ru or Hf, on a native oxide, or for any precursor on a layer.", "definitions": "Energies are electronic ones, in eV, with no zero-point term. A binding energy, a top and a reaction energy count from the surface and the molecule apart, and are negative where they lie lower. A reaction's top is its highest saddle, or what stands in for one, and its products may lie higher still. Its barrier is that top above the whole molecule's bound state, as it's given. No barrier was searched between that state and the gas or a path's start, so the desorption barrier is taken as the binding's size. A reaction's values are those of the site where its path was followed, and its product may lie lower at another. A table of the fastest reaction's rates takes each method's own fastest at each temperature. But on a layer each reaction's way in from the gas was followed too, and gives the top where it's the harder step. A layer's loss counts from the intact layer, with any co-reactant apart. It's that of one of the better-held molecules, so a weaker one may go sooner, and the last ones later. A method that has no value for it is given r²SCAN+rVV10's in the fates. Those and the uptakes are a freshly dosed layer's, before any co-reactant. A star marks what is bound to the surface, and ·H a molecule or ligand that has taken up a hydrogen.", "rates": {"about": "Rates are by transition-state theory, from each named method's energies on r²SCAN+rVV10's structures, with a value for each temperature. The spread is the range of the methods' logarithms. rev-vdW-DF2 and optB88-vdW are close kin, so their agreement shows little. Gases are ideal, with their translation, rigid rotation, symmetry number and spin. Calculated vibrations are r²SCAN+rVV10's harmonic ones, of the whole molecule and of the surface's light atoms that it engages. A small imaginary one counts as real, and any under 50 cm⁻¹ is raised to that. Vibrations from the clean face are r²SCAN+rVV10's harmonic ones for the same sort of state without the inhibitor, so they leave out any entropy that crowding takes. Estimated vibrations come from a rule of ours, which turns a gas's rigid motions into soft vibrations and is fitted to calculated ones, so their prefactors are only typical ones. On 919 calculated states, most of them outside that fit, it misses the free energy's thermal part by 12% on average (about 13-fold in a rate at 280 °C), and by far more with bulky ligands, so it's shifted to match a like calculated state where there is one. Every site is taken to cover 0.2 nm², to match the calculated one, to ignore its neighbours and to trap each molecule that strikes it while it's empty. Desorption follows from that by detailed balance. “At once” marks a constant over kT/h, about 10¹³ s⁻¹, where this theory fails and no spread is given. A reaction's rate is how fast an unreacted site is converted for good, if that were its only reaction. A product can fall back until its by-product leaves, or until a further step uses it up, which is assumed to take a second. Only the time that a site spends unreacted is counted, so a rate can exceed that step's. A reaction with no barrier, whose product lies below the bound molecule, is taken straight from the gas, with no wait as that molecule, so its rate is an upper limit. A layer's group that leaves as a molecule counts as lost only once it's in the gas. An H atom that splits off an arriving molecule on a metal is assumed not to return. The rate includes the wait for a molecule, so it can't exceed the collisions, and methods that all reach that limit may still differ on the barrier. Tunnelling, other conformers and a weakly bound molecule's free gliding are left out, so the spread isn't the whole error. These are single steps on an ideal face, and not rates of growth.", "celsius": [250, 400, 550], "pressures_Pa": {"precursor": 10, "inhibitor": 100, "co-reactant": 100}}, "surfaces": {"Mo(110)": {"is": "bare Mo(110)", "work_function_eV": {"r²SCAN+rVV10": 4.74}}, "H-terminated SiC": {"is": "4H-SiC(0001), with one H on each top Si atom", "note": "It ends on a hexagonally stacked bilayer, which is one of this polytype's two sorts of terrace.", "slab's_band_edges_from_the_vacuum_eV": {"r²SCAN+rVV10": {"highest_filled": -6.14, "lowest_empty": -3.3}, "HSE06-D3(BJ)": {"highest_filled": -6.51, "lowest_empty": -3.08}}}}, "precursor_on_the_clean_surfaces": {"Mo(110)": {"cell": "1.12 nm², 64 atoms before the gas, 3×3 k-points and 540 eV", "doubts": ["Some of these results are doubtful; see the notes after them."], "whole_molecule": {"held_by": "4 bonds between its Mo and the face's Mo, 4 bonds between its O and the face's Mo and 5 bonds between its Cl and the face's Mo", "shortest_distances_Å": {"its Mo to the face's Mo": 2.39, "its O to the face's Mo": 1.91, "its Cl to the face's Mo": 2.51}, "its_most_stretched_bond": "Mo–Cl, by 27%", "bader_charge_of_the_bound_molecule_e": -2.42, "binding_energy_eV": {"r²SCAN+rVV10": -5.06, "rev-vdW-DF2": -4.54, "optB88-vdW": -4.52, "spread": "0.54 eV (11%)"}, "vibrations": "calculated", "desorption": {"log10_prefactor_per_second_at_400_C": 17.6, "log10_rate_constant_per_second": {"r²SCAN+rVV10": [-30.1, -19.5, -12.7], "rev-vdW-DF2": [-25.1, -15.5, -9.5], "optB88-vdW": [-24.9, -15.4, -9.4], "spread": [5.2, 4.1, 3.3]}}}, "fastest_reaction_by_r²SCAN+rVV10_at_400_C": {"equation": "MoO₂Cl₂ → MoO₂Cl* + Cl*", "doubts": ["Some of these results are doubtful; see the notes after them."], "sort": "scission of its Mo–Cl bond", "bader_charge_of_the_gas's_atoms_at_its_end_e": -2.71, "reaction_energy_eV": {"r²SCAN+rVV10": -5.98, "rev-vdW-DF2": -5.35, "optB88-vdW": -5.3, "spread": "0.68 eV (11%)"}, "vibrations": "calculated", "notes_on_the_results": {"doubts": ["No barrier was found on the path to its product, so its rate is an upper limit.", "Its reaction energy is that of a lower form of the product, to which no way was calculated."]}}, "log10_rate_of_the_fastest_reaction_per_site_per_second": {"r²SCAN+rVV10": [4.2, 4.2, 4.1], "rev-vdW-DF2": [4.2, 4.2, 4.1], "optB88-vdW": [4.2, 4.2, 4.1], "spread": [0.0, 0.0, 0.0]}, "other_reactions": [{"equation": "MoO₂Cl₂ → MoOCl* + O* + Cl*, in which further bonds part too", "doubts": ["Some of these results are doubtful; see the notes after them."], "r²SCAN+rVV10": {"reaction_energy_eV": -6.15}, "notes_on_the_results": {"doubts": ["Another proposed path, which might be lower, came to nothing in DFT.", "One of its bonds parts where no saddle was located, so its saddle is that of another stage.", "Bonds other than its own changed too, and the energies include that."]}}], "notes_on_the_results": {"doubts": ["The bound molecule has a bond far longer than in the gas (Mo–Cl, by 27%), so it's only loosely called whole.", "The single point of the bound molecule has a force of 0.18 eV/Å, where the run that made its structure had 0.02. That run had no spin, and the single point has moments."]}}, "H-terminated SiC": {"cell": "0.98 nm², 120 atoms before the gas, 1×1 k-points and 540 eV", "whole_molecule": {"held_by": "no bond or hydrogen bond, going by distances", "shortest_distances_Å": {"its Mo to the face's H": 3.11}, "bader_charge_of_the_bound_molecule_e": -0.02, "binding_energy_eV": {"r²SCAN+rVV10": -0.29, "rev-vdW-DF2": -0.28, "optB88-vdW": -0.39, "HSE06-D3(BJ)": -0.49, "ωB97M-V": -0.36, "spread": "0.21 eV (72%)"}, "vibrations": "calculated", "desorption": {"log10_rate_constant_per_second": {"r²SCAN+rVV10": ["at once", "at once", "at once"], "rev-vdW-DF2": ["at once", "at once", "at once"], "optB88-vdW": ["at once", "at once", "at once"], "HSE06-D3(BJ)": [12.6, "at once", "at once"], "ωB97M-V": ["at once", "at once", "at once"]}}}, "fastest_reaction_by_r²SCAN+rVV10_at_400_C": {"equation": "Si–H* + MoO₂Cl₂ → Si–(MoO₂Cl₂·H)*", "doubts": ["Some of these results are doubtful; see the notes after them."], "sort": "addition of the face's Si–H to its oxo ligand", "lengths_at_its_top_Å": {"Si–H, parting": 1.7, "H–Mo, forming": 1.89, "O–Si, forming": 2.13}, "bader_charge_of_the_gas's_atoms_at_its_end_e": -0.67, "barrier_eV": {"r²SCAN+rVV10": 1.11, "rev-vdW-DF2": 1.12, "optB88-vdW": 1.16, "HSE06-D3(BJ)": 1.04, "ωB97M-V": 1.2, "spread": "0.16 eV (14%)"}, "top_eV": {"r²SCAN+rVV10": 0.81, "rev-vdW-DF2": 0.85, "optB88-vdW": 0.77, "HSE06-D3(BJ)": 0.54, "ωB97M-V": 0.85, "spread": "0.31 eV (38%)"}, "reaction_energy_eV": {"r²SCAN+rVV10": -0.76, "rev-vdW-DF2": -0.61, "optB88-vdW": -0.74, "HSE06-D3(BJ)": -1.04, "ωB97M-V": -0.9, "spread": "0.43 eV (57%)"}, "vibrations": "calculated", "log10_prefactor_per_second_at_400_C": 11.6, "notes_on_the_results": {"doubts": ["By r²SCAN+rVV10 at 400 °C its product mostly falls back, so its rate rests on the assumed further step, and would be higher if that is quicker."]}}, "log10_rate_of_the_fastest_reaction_per_site_per_second": {"r²SCAN+rVV10": [-9.1, -8.2, -9.0], "rev-vdW-DF2": [-9.5, -9.3, -8.9], "optB88-vdW": [-8.7, -8.4, -8.5], "HSE06-D3(BJ)": [-6.5, -6.1, -7.0], "ωB97M-V": [-9.4, -7.6, -8.2], "spread": [3.0, 3.2, 2.0]}, "other_reactions": [{"equation": "Si–H* + MoO₂Cl₂ → Si–Cl* + MoHO₂Cl", "r²SCAN+rVV10": {"reaction_energy_with_the_by_product_in_the_gas_eV": 0.41}}, {"equation": "Si–H* + MoO₂Cl₂ → Si–MoO₂Cl* + HCl", "doubts": ["Some of these results are doubtful; see the notes after them."], "r²SCAN+rVV10": {"top_eV": 2.34, "reaction_energy_with_the_by_product_in_the_gas_eV": 1.31}, "notes_on_the_results": {"doubts": ["Another proposed path, which might be lower, came to nothing in DFT."]}}]}}, "inhibitor_on_the_clean_surfaces": {"Mo(110)": {"cell": "1.12 nm², 64 atoms before the gas, 3×3 k-points and 510 eV", "whole_molecule": {"held_by": "10 bonds between its C and the face's Mo and 1 bond between its N and the face's Mo", "shortest_distances_Å": {"its C to the face's Mo": 2.2, "its N to the face's Mo": 2.3}, "its_most_stretched_bond": "C–C, by 5%", "bader_charge_of_the_bound_molecule_e": -0.97, "binding_energy_eV": {"r²SCAN+rVV10": -3.47, "rev-vdW-DF2": -3.16, "optB88-vdW": -2.94, "spread": "0.53 eV (15%)"}, "vibrations": "calculated", "desorption": {"log10_prefactor_per_second_at_400_C": 18.8, "log10_rate_constant_per_second": {"r²SCAN+rVV10": [-14.3, -6.9, -2.2], "rev-vdW-DF2": [-11.3, -4.6, -0.3], "optB88-vdW": [-9.2, -2.9, 1.0], "spread": [5.1, 4.0, 3.2]}}}, "fastest_reaction_by_r²SCAN+rVV10_at_400_C": {"equation": "aniline → NHPh* + H*, by N–H scission", "doubts": ["Some of these results are doubtful; see the notes after them."], "sort": "scission of its N–H bond", "lengths_at_its_top_Å": {"N–H, parting": 1.4}, "bader_charge_of_the_gas's_atoms_at_its_end_e": -1.69, "barrier_eV": {"r²SCAN+rVV10": 0.92, "rev-vdW-DF2": 0.9, "optB88-vdW": 0.92, "spread": "0.02 eV (2%)"}, "top_eV": {"r²SCAN+rVV10": -2.55, "rev-vdW-DF2": -2.26, "optB88-vdW": -2.02, "spread": "0.53 eV (21%)"}, "reaction_energy_eV": {"r²SCAN+rVV10": -3.72, "rev-vdW-DF2": -3.34, "optB88-vdW": -3.16, "spread": "0.56 eV (15%)"}, "vibrations": "calculated", "log10_prefactor_per_second_at_400_C": 13.5, "notes_on_the_results": {"doubts": ["By r²SCAN+rVV10 at 400 °C its H could return within a second, so its rate holds only if that H is carried off.", "Its reaction energy is that of a lower form of the product, to which no way was calculated."]}}, "log10_rate_of_the_fastest_reaction_per_site_per_second": {"r²SCAN+rVV10": [5.3, 5.3, 5.3], "rev-vdW-DF2": [5.3, 5.3, 5.3], "optB88-vdW": [5.3, 5.3, 5.3], "spread": [0.0, 0.0, 0.0]}, "other_reactions": [{"equation": "aniline → C₆H₆N* + H*, by C–H scission", "r²SCAN+rVV10": {"reaction_energy_eV": -3.48}}]}, "H-terminated SiC": {"cell": "0.98 nm², 120 atoms before the gas, 1×1 k-points and 510 eV", "whole_molecule": {"held_by": "no bond or hydrogen bond, going by distances", "shortest_distances_Å": {"its C to the face's H": 2.81}, "bader_charge_of_the_bound_molecule_e": 0.01, "binding_energy_eV": {"r²SCAN+rVV10": -0.46, "rev-vdW-DF2": -0.43, "optB88-vdW": -0.57, "HSE06-D3(BJ)": -0.58, "ωB97M-V": -0.57, "spread": "0.15 eV (33%)"}, "vibrations": "calculated", "desorption": {"log10_rate_constant_per_second": {"r²SCAN+rVV10": [13.0, "at once", "at once"], "rev-vdW-DF2": ["at once", "at once", "at once"], "optB88-vdW": [11.9, 12.9, "at once"], "HSE06-D3(BJ)": [11.8, 12.8, "at once"], "ωB97M-V": [12.0, 12.9, "at once"]}}}, "fastest_reaction_by_r²SCAN+rVV10_at_400_C": {"equation": "Si–H* + aniline → Si–NHPh* + H₂", "sort": "coupling of its N–H with the face's Si–H, which frees H₂", "lengths_at_its_top_Å": {"Si–H, parting": 2.46, "N–H, parting": 1.15, "H–H, forming": 1.15, "N–Si, forming": 1.9}, "barrier_eV": {"r²SCAN+rVV10": 2.05, "rev-vdW-DF2": 2.02, "optB88-vdW": 2.15, "HSE06-D3(BJ)": 1.96, "ωB97M-V": 2.19, "spread": "0.23 eV (11%)"}, "top_eV": {"r²SCAN+rVV10": 1.59, "rev-vdW-DF2": 1.59, "optB88-vdW": 1.57, "HSE06-D3(BJ)": 1.38, "ωB97M-V": 1.62, "spread": "0.24 eV (15%)"}, "reaction_energy_with_the_by_product_in_the_gas_eV": {"r²SCAN+rVV10": -0.29, "rev-vdW-DF2": -0.27, "optB88-vdW": -0.39, "HSE06-D3(BJ)": -0.38, "ωB97M-V": -0.41, "spread": "0.14 eV (48%)"}, "desorption_barrier_of_the_by_product_eV": {"r²SCAN+rVV10": 0.05, "rev-vdW-DF2": 0.06, "optB88-vdW": 0.08, "HSE06-D3(BJ)": 0.07, "ωB97M-V": 0.06, "spread": "0.03 eV"}, "vibrations": "calculated", "log10_prefactor_per_second_at_400_C": 11.2}, "log10_rate_of_the_fastest_reaction_per_site_per_second": {"r²SCAN+rVV10": [-15.1, -11.7, -9.5], "rev-vdW-DF2": [-15.1, -11.7, -9.5], "optB88-vdW": [-14.9, -11.6, -9.4], "HSE06-D3(BJ)": [-13.0, -10.1, -8.2], "ωB97M-V": [-15.3, -11.9, -9.7], "spread": [2.3, 1.8, 1.5]}}}, "inhibitor_layers": {"Mo(110)": {"form": "a layer of C₆H₆N from aniline, held by N–Mo and C–Mo bonds (aniline → C₆H₆N* + ½ H₂)", "molecules_in_the_cell": 4, "molecules_per_nm2": 2.6, "height_Å": 2.8, "bonds_to_the_face": {"N–Mo": {"for_each_molecule": 2.2, "mean_Å": 2.29}, "C–Mo": {"for_each_molecule": 9.5, "mean_Å": 2.43}}, "share_of_the_face_hidden_from_above": 0.93, "widest_opening_from_above_Å": 1.1, "widest_opening_with_one_missing_Å": 4.7, "energy_of_adding_the_first_eV": {"r²SCAN+rVV10": -3.3, "rev-vdW-DF2": -3.06, "optB88-vdW": -2.84, "spread": "0.46 eV (14%)"}, "loss_by_H₂": {"equation": "C₆H₆N* + H₂ → aniline + H*", "doubts": ["Some of these results are doubtful; see the notes after them."], "top_eV": {"r²SCAN+rVV10": 1.12, "rev-vdW-DF2": 1.14, "optB88-vdW": 1.23, "spread": "0.11 eV (10%)"}, "note": "In r²SCAN+rVV10 its top is crossed far faster than this, and the rate is set by the escape of what leaves.", "reaction_energy_with_the_by_product_adsorbed_eV": {"r²SCAN+rVV10": -0.27, "rev-vdW-DF2": -0.11, "optB88-vdW": -0.04, "spread": "0.23 eV (85%)"}, "reaction_energy_with_the_by_product_in_the_gas_eV": {"r²SCAN+rVV10": 2.42, "rev-vdW-DF2": 2.2, "optB88-vdW": 2.02, "spread": "0.40 eV (17%)"}, "the_same_with_the_product_settled_to_a_lower_form_which_the_rates_do_not_use_eV": {"r²SCAN+rVV10": 2.03, "rev-vdW-DF2": 1.83, "optB88-vdW": 1.66, "spread": "0.37 eV (18%)"}, "vibrations": "calculated", "notes_on_the_results": {"doubts": ["A stretch of its way has no located saddle, and a higher one may lie there.", "One of its bonds parts where no saddle was located, so its saddle is that of another stage.", "The layer is crowded, in that its weakest molecule gains 0.5 eV less than a lone one in r²SCAN+rVV10. Any one molecule's loss can relieve that, so a fast loss may only thin the layer."]}}}, "H-terminated SiC": {"no_layer": "No layer was built, since by r²SCAN+rVV10 the whole molecule leaves within a second even at 100 °C, and no reaction that was found would leave a lasting product within an hour at 1 kPa and up to 400 °C."}}, "precursor_on_a_full_layer": {"Mo(110)": {"cell": "1.54 nm², with 140 atoms in the slab and its layer, 2×2 k-points and a cutoff of 540 eV", "doubts": ["Some of these results are doubtful; see the notes after them."], "whole_molecule": {"held_by": "the charge that it has traded with the surface, with hydrogen bonding of its O to an inhibitor's H", "shortest_distances_Å": {"its O to an inhibitor's H": 1.97}, "height_of_its_Mo_above_the_undisturbed_layer's_highest_heavy_atom_Å": 2.9, "bader_charge_of_the_bound_molecule_e": -0.64, "binding_energy_eV": {"r²SCAN+rVV10": -1.15, "rev-vdW-DF2": -0.97, "optB88-vdW": -1.16, "spread": "0.19 eV (17%)"}, "vibrations": "estimated", "desorption": {"log10_prefactor_per_second_at_400_C": 16.4, "log10_rate_constant_per_second": {"r²SCAN+rVV10": [6.7, 8.9, 10.3], "rev-vdW-DF2": [8.4, 10.2, 11.3], "optB88-vdW": [6.6, 8.8, 10.2], "spread": [1.8, 1.4, 1.1]}}}, "fastest_reaction_by_r²SCAN+rVV10_at_400_C": {"equation": "[C₆H₅N]H* + MoO₂Cl₂ → [C₆H₅N]MoO₂Cl* + HCl, where the inhibitor's group is in square brackets", "sort": "an attack at the inhibitor's own N–H", "lengths_at_its_top_Å": {"N–H, parting": 1.59, "H–Cl, forming": 1.43, "Mo–N, forming": 1.98}, "barrier_eV": {"r²SCAN+rVV10": 1.6, "rev-vdW-DF2": 1.59, "optB88-vdW": 1.64, "spread": "0.05 eV (3%)"}, "top_eV": {"r²SCAN+rVV10": 0.45, "rev-vdW-DF2": 0.62, "optB88-vdW": 0.48, "spread": "0.17 eV (38%)"}, "reaction_energy_with_the_by_product_in_the_gas_eV": {"r²SCAN+rVV10": 0.08, "rev-vdW-DF2": 0.19, "optB88-vdW": 0.11, "spread": "0.11 eV"}, "desorption_barrier_of_the_by_product_eV": {"r²SCAN+rVV10": 0.6, "rev-vdW-DF2": 0.52, "optB88-vdW": 0.55, "spread": "0.08 eV (13%)"}, "vibrations": "estimated", "log10_prefactor_per_second_at_400_C": 11.5}, "log10_rate_of_the_fastest_reaction_per_site_per_second": {"r²SCAN+rVV10": [-3.3, -5.0, -4.3], "rev-vdW-DF2": [-7.8, -6.3, -5.3], "optB88-vdW": [-6.5, -5.3, -4.5], "spread": [4.5, 1.3, 1.0]}, "other_reactions": [{"equation": "MoO₂Cl₂ → MoOCl₂* + O*", "doubts": ["Some of these results are doubtful; see the notes after them."], "r²SCAN+rVV10": {"top_eV": -1.02, "reaction_energy_eV": -1.22}, "notes_on_the_results": {"doubts": ["At 400 °C its product mostly falls back.", "The search moved inhibitors by up to 1.8 Å across the face, and the energies include that. No barrier to those moves was calculated, so the layer may block more than this shows."]}}], "notes_on_the_results": {"doubts": ["The bound precursor is partly or wholly an ion, with no bond to the face or the layer. Such ions repel, so this binding holds only for about one to a cell, and doesn't show that they would fill the sites. No hybrid checked that transfer of charge, which semilocal functionals tend to overstate."]}}}, "precursor_on_a_layer_with_one_molecule_missing": {"Mo(110)": {"cell": "1.54 nm², with 127 atoms in the slab and its layer, 2×2 k-points and a cutoff of 540 eV", "not_searched": ["No further reaction was searched, since in the learned potential the precursor reacts freely with the face itself."], "whole_molecule": {"held_by": "bonding of its Mo to the face's Mo, bonding of its O to the face's Mo and bonding of its Cl to the face's Mo", "shortest_distances_Å": {"its Mo to the face's Mo": 2.38, "its O to the face's Mo": 2.07}, "height_of_its_Mo_above_the_undisturbed_layer's_highest_heavy_atom_Å": -0.3, "bader_charge_of_the_bound_molecule_e": -2.29, "binding_energy_eV": {"r²SCAN+rVV10": -5.66, "rev-vdW-DF2": -5.1, "optB88-vdW": -5.16, "spread": "0.56 eV (10%)"}, "vibrations": "estimated", "desorption": {"log10_prefactor_per_second_at_400_C": 18.2, "log10_rate_constant_per_second": {"r²SCAN+rVV10": [-35.3, -23.4, -15.8], "rev-vdW-DF2": [-29.9, -19.2, -12.4], "optB88-vdW": [-30.5, -19.6, -12.8], "spread": [5.4, 4.2, 3.4]}}}, "fastest_reaction_by_r²SCAN+rVV10_at_400_C": {"equation": "MoO₂Cl₂ → MoO₂Cl* + Cl*", "doubts": ["Some of these results are doubtful; see the notes after them."], "sort": "scission of its Mo–Cl bond", "lengths_at_its_top_Å": {"Mo–Cl, parting": 2.71}, "barrier_eV": {"r²SCAN+rVV10": 0.11, "rev-vdW-DF2": 0.15, "optB88-vdW": 0.15, "spread": "0.04 eV (36%)"}, "top_eV": {"r²SCAN+rVV10": -5.55, "rev-vdW-DF2": -4.96, "optB88-vdW": -5.02, "spread": "0.59 eV (11%)"}, "reaction_energy_eV": {"r²SCAN+rVV10": -5.62, "rev-vdW-DF2": -5.02, "optB88-vdW": -5.02, "spread": "0.60 eV (11%)"}, "vibrations": "from the clean face and estimated", "log10_prefactor_per_second_at_400_C": 13.2, "notes_on_the_results": {"doubts": ["By r²SCAN+rVV10 at 400 °C its product mostly falls back, so its rate rests on the assumed further step, and would be higher if that is quicker, as when its parts move apart on the metal or one of them desorbs."]}}, "log10_rate_of_the_fastest_reaction_per_site_per_second": {"r²SCAN+rVV10": [-0.4, -0.3, -0.3], "rev-vdW-DF2": [-0.8, -0.6, -0.5], "optB88-vdW": [-1.3, -1.0, -0.8], "spread": [0.9, 0.7, 0.5]}}}, "comparison": {"about": "These are calculated steps on ideal slabs, and no forecast of whether or where a film grows, even where the methods agree. A rule that we built on such steps called 22 of 50 published cases of selective deposition rightly (44%), where always saying “no selectivity” gets 25. What follows comes from the same states as the rates above. The precursor's uptake is how often an empty site gains it for at least a second. Where the bound molecule stays that long, every collision is assumed to count, less any that a calculated saddle before that state turns back. Otherwise it's the collisions times the chance of its likeliest reaction that leaves its central atom there. It has a range where a product can fall back or carry that atom off, or where the whole molecule, if it ignored its neighbours, would fill most sites but leaves within a second, as the further step that uses that state up takes a second or no time. Where r²SCAN+rVV10 has a by-product leave within that second, its calculated exit is the further step, and gives no range. By our own criterion the inhibitor stays where a lone molecule takes the layer's form within 100 s at 100 Pa, and then can't return to the gas within a second. A form that loses an H to a metal, or an acidic one to a bare metallic nitride's N or a metal's adsorbed O (whose hop to the metal is assumed), stays instead unless it's over 0.2 eV uphill in free energy, with that H adsorbed or gone as H₂ at 0.1 Pa, and always where we lack the H's energy. The layer is then taken to be complete, unless heat removes one of its molecules, or takes one over the top of a scission on a metal (other than a β hydrogen's), within a second, which may only thin it, and the precursor then has no rate. Nor has it where a form that wouldn't last crosses such a top, or loses one of two fragments other than H, sooner than it returns to the gas. Otherwise, where no form stays the surface is taken to be clean, though a few molecules may still break there, and where only another form does, whose layer wasn't calculated, the precursor has no rate. A layer is full by our own cut-off on what a further molecule gains, and a missing molecule's site is as it was before the inhibitor came. Further bonds, cross-links and reactions of a molecule's leftover ligands are left out, and only a few sorts of loss were searched. A form that has given off a by-product is assumed not to return, though on a hydroxylated oxide it might, by taking a neighbouring OH's proton.", "the_inhibitor's_fate": {"Mo(110)": {"note": "These leave out its decomposition, which has no calculated rate.", "r²SCAN+rVV10": ["stays unless it decomposes", "stays unless it decomposes", "stays unless it decomposes"], "rev-vdW-DF2": ["stays unless it decomposes", "stays unless it decomposes", "stays unless it decomposes"], "optB88-vdW": ["stays unless it decomposes", "stays unless it decomposes", "stays unless it decomposes"]}, "H-terminated SiC": {"r²SCAN+rVV10": ["reacts too slowly to stay", "reacts too slowly to stay", "reacts too slowly to stay"], "rev-vdW-DF2": ["reacts too slowly to stay", "reacts too slowly to stay", "reacts too slowly to stay"], "optB88-vdW": ["reacts too slowly to stay", "reacts too slowly to stay", "reacts too slowly to stay"], "HSE06-D3(BJ)": ["reacts too slowly to stay", "reacts too slowly to stay", "reacts too slowly to stay"], "ωB97M-V": ["reacts too slowly to stay", "reacts too slowly to stay", "reacts too slowly to stay"]}}, "log10_of_the_precursor's_uptake_on_Mo(110)_over_that_on_H-terminated SiC": {"without the inhibitor": {"r²SCAN+rVV10": [13.3, "11.3 to 12.4", "10.1 to 13.2"], "rev-vdW-DF2": [13.7, "11.6 to 13.5", "10.3 to 14.1"], "optB88-vdW": [12.9, "11.0 to 12.5", "9.8 to 13.3"], "spread": [0.8, 1.1, 0.9]}}, "at_400_C": {"the inhibitor": "By r²SCAN+rVV10, on Mo(110) the inhibitor stays unless it decomposes, and on H-terminated SiC it reacts too slowly to stay. On Mo(110) no rate is given for the layer's loss by heat. The film's own surface is like Mo(110), so in this model further doses of the inhibitor would fare on the film as they do there.", "without the inhibitor": "By r²SCAN+rVV10, on Mo(110) the precursor binds by 5.1 eV and stays, and is assumed to be taken up at every collision, which is an upper limit, as any barrier on its way in is left out. On Mo(110) its bound state already has a bond far longer than in the gas, and so is partly reacted. On H-terminated SiC the precursor is taken up by reacting (Si–H* + MoO₂Cl₂ → Si–(MoO₂Cl₂·H)*), at about 10^-8 s⁻¹, or at about 10^-7 s⁻¹ if that product, which can fall back, is used up at once. Its calculated uptake is at least tenfold faster on Mo(110) by all 3 methods."}}, "run_times": {"about": "Measured hours of all the calculations that this pair draws on, most of which other records share. A card is a GPU.", "programs": ["dft", "dft", "PET-MAD-S 1.6.0", "simple-dftd3 1.7"], "r²SCAN+rVV10": {"core_hours": 945.22, "card_hours": 0.94}, "rev-vdW-DF2": {"core_hours": 130.54}, "optB88-vdW": {"core_hours": 126.83}, "HSE06-D3(BJ)": {"core_hours": 19.4}, "ωB97M-V": {"core_hours": 116.0}, "searches, and other runs": {"core_hours": 317.65, "card_hours": 0.18}}}